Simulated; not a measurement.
{"molecule": "ReO2Cl3", "what": "How trichlorodioxorhenium ionises, takes up an electron and breaks into ions, in the gas", "formula": "Cl3O2Re", "about": "Each species is calculated as one molecule in vacuum, in its lowest form found. Molecules are chosen to fill series, and some have never been made.", "series": ["The ions of ReOₙCl3, in the gas", "The ions of ReO2Clₙ, in the gas", "Ions by the loss of O from ReO2Clₙ, in the gas", "Ions by the loss of Cl from ReOₙCl3, in the gas", "Ions by the loss of Cl from ReO2Clₙ, in the gas"], "method": {"program": "PySCF 2.15.1, with density fitting. Our own code converges most of its orbitals, by direct minimisation, moves the atoms, and does some of its sums in a faster order.", "structures": "Relaxed in ωB97X-D3(BJ) and def2-TZVP (def2-SVP on C and H past 12 atoms), with core potentials beyond Kr, and with diffuse s and p functions for an anion. Differences of its forces gave the harmonic vibrations. Hirshfeld's charges and spins rest on spherical, spin-restricted Hartree–Fock atoms in their ground configurations, with fractional fillings.", "search": "A neutral's shapes, conformers and spins were searched with the learned potential OrbMol-v2, and then with DFT. Each ion was relaxed in its likely spins, first in def2-SVP, from the neutral's structure, from forms that the potential proposed and, with up to 8 atoms, from stretched and bent ones. It's the lowest form that any start reached, even if its bonds changed. Other isomers weren't searched for, and may lie lower.", "energies": "Differences of single points on those structures, with all electrons and scalar relativity (X2C), in x2c-TZVPPall with diffuse s, p and d functions (on H, x2c-TZVPall with a diffuse s). Each electronic state is the lowest found in ωB97X-D3(BJ), and the other methods start from it. Open shells are unrestricted, and so is a singlet where that was found to lower it. The main method is ωB97M-V, whose VV10 term is added after convergence, and B2GP-PLYP is a double hybrid. Each species has the spin that is lowest in ωB97M-V, unless all three other functionals put another lower. PBE0, and r²SCAN more so, tend to spread a hole or an extra electron too widely, which makes such ions too stable. An anion counts only if it holds its electron, in ωB97M-V and at its own structure, since the energy of one that doesn't depends on the basis.", "CCSD(T)": "On BHandHLYP's determinant of the same state, in x2c-QZVPPall with diffuse s to f functions (on H, x2c-TZVPPall with diffuse s and p). The empty orbitals are cut to the natural ones with fillings over about 10⁻⁴, and MP2 adds the rest. The valence is correlated, with the outer core of groups 1 to 12 and the filled d shell of groups 13 and 14. It isn't extrapolated to a complete basis.", "shared_terms": "Every method's value includes the same spin–orbit shift, from two-component X2C with Boettger's screening, in a split-valence basis, with 30% exact and 70% non-collinear Slater exchange, whose spin part is scaled where a transition metal's spin would otherwise change. In tests that scaling itself lowered a state by up to 0.14 eV (2% of an ionisation energy), and which states had it isn't recorded. The shift can also miss much of a degenerate level's lowering, which matters most in small radicals of heavy metals. Adiabatic values and thresholds are for 0 K, with the same unscaled zero-point energies. Vertical ones have none. An affinity is positive where the anion lies below the neutral."}, "checks_against_measurements": ["On 24 measured vertical ionisation energies of transition metals' compounds (d⁰ and d¹⁰ halides and oxides, metallocenes and two carbonyls), ωB97M-V is off by a mean of 0.22 eV (2.3%), which passes the limit of 5% that was set beforehand, as do its trends. It had no case like this one, so this counts as unchecked.", "On 23 measured adiabatic ionisation energies of transition metals' compounds (small oxides, carbonyls, Cp compounds and three monofluorides), ωB97M-V is off by a mean of 0.22 eV (2.9%), which passes the limit of 5% that was set beforehand, as do its trends. It had no case like this one, so this counts as unchecked.", "On 36 measured adiabatic electron affinities of transition metals' compounds (mostly oxides and carbonyls, with only two halides), ωB97M-V is off by a mean of 0.20 eV (9.8%), which passes the limit of 12% that was set beforehand, as do its trends. It had no case like this one, so this counts as unchecked.", "On 14 measured vertical detachment energies (two thirds of them of metal halides' closed-shell anions), ωB97M-V is off by a mean of 0.13 eV (2.7%), but that is too few to judge. It gave no value for 1 more. Its mean signed error is -2.0%, and its largest is 0.22 eV. Its differences between related molecules are 17% off, and 5 of the 5 that are clearly not zero have the right sign. The other methods' mean errors are PBE0-D3(BJ) 11.1% on 14, r²SCAN-D4 15.0% on 14, B2GP-PLYP-D3(BJ) 5.4% on 14, CCSD(T) 1.2% on 14.", "On 16 measured thresholds of dissociative ionisation (of halomethanes, three hydrides and three carbonyls), ωB97M-V is off by a mean of 0.25 eV (2.1%), which passes the limit of 3% that was set beforehand, as do its trends. It had no case like this one, so this counts as unchecked.", "Vertical affinities and the other thresholds have no check of their own."], "check_of_the_search": "120 of these molecules, of up to 25 atoms, were drawn at random and calculated again from other starts, with twice the search. Of 63 main-group ones, 59 kept their ionisation energies and adiabatic affinity within 0.05 eV (about 0.5% of an ionisation energy), and in 1 a value changed by over 0.2 eV or only one search found the ion. Of 57 with a transition metal, 54 kept their ionisation energies and adiabatic affinity within 0.05 eV (about 0.5% of an ionisation energy), and in none a value changed by over 0.2 eV or only one search found the ion.", "check_in_a_second_code": "Psi4 1.11 repeated ωB97M-V's single points for 56 small molecules drawn at random, from its own first guess and with no search for the electronic state. Of 99 adiabatic ionisation energies and affinities, 88 agree within 0.02 eV (about 0.2% of an ionisation energy, or 1% of an affinity), and 9 differ by over 0.1 eV. In 8 of those Psi4's total energies are the higher, as they would be if it stopped in a higher state. The median difference is 0.3 meV. ", "doubts": ["Some of these results are doubtful; see the notes after them."], "ionisation": {"vertical_ionisation_energy": {"eV": {"ωB97M-V": 11.08, "PBE0-D3(BJ)": 10.79, "r²SCAN-D4": 10.58, "B2GP-PLYP-D3(BJ)": 11.31, "CCSD(T)": 10.96}, "agreement": "They agree on its sign, and span 0.73 eV (7% of ωB97M-V's).", "of_which_eV": {"spin–orbit": 0.0}}, "adiabatic_ionisation_energy": {"eV": {"ωB97M-V": 10.44, "PBE0-D3(BJ)": 10.28, "r²SCAN-D4": 10.23, "B2GP-PLYP-D3(BJ)": 10.33, "CCSD(T)": 10.45}, "agreement": "They agree on its sign, and span 0.22 eV (2% of ωB97M-V's).", "of_which_eV": {"zero-point": 0.0, "spin–orbit": -0.01}}, "the_ion's_relaxation_from_the_neutral's_structure_in_ωB97M-V_eV": -0.64, "the_orbital_that_is_emptied_in_ωB97M-V": {"percent_on": {"Cl 3p": 98}, "rms_radius_Å": 2.0, "without_that_electron_it_is_a": "doublet"}}, "attachment": {"vertical_electron_affinity": {"eV": {"ωB97M-V": 3.62, "PBE0-D3(BJ)": 3.43, "r²SCAN-D4": 3.2, "B2GP-PLYP-D3(BJ)": 3.15, "CCSD(T)": 3.35}, "agreement": "They agree on its sign, and span 0.47 eV (13% of ωB97M-V's).", "of_which_eV": {"spin–orbit": 0.05}}, "adiabatic_electron_affinity": {"eV": {"ωB97M-V": 4.03, "PBE0-D3(BJ)": 3.81, "r²SCAN-D4": 3.64, "B2GP-PLYP-D3(BJ)": 3.67, "CCSD(T)": 3.84}, "agreement": "They agree on its sign, and span 0.39 eV (10% of ωB97M-V's).", "of_which_eV": {"zero-point": 0.03, "spin–orbit": 0.01}}, "anion's_vertical_detachment_energy": {"eV": {"ωB97M-V": 4.42, "PBE0-D3(BJ)": 4.17, "r²SCAN-D4": 3.9, "B2GP-PLYP-D3(BJ)": 3.86, "CCSD(T)": 4.09}, "agreement": "They agree on its sign, and span 0.56 eV (13% of ωB97M-V's).", "of_which_eV": {"spin–orbit": 0.03}}, "the_ion's_relaxation_from_the_neutral's_structure_in_ωB97M-V_eV": -0.42, "the_extra_electron's_orbital_in_the_relaxed_anion_in_ωB97M-V": {"percent_on": {"Re 5d": 54, "O 2p": 23, "Cl 3p": 21}, "rms_radius_Å": 1.7, "without_that_electron_it_is_a": "singlet"}}, "breaking": {"a_threshold_is": "The least energy that an electron has to bring, for two parts at rest in their lowest forms. An ion can appear later than that, since no barrier or rate of breaking is calculated, and attachment happens only at the molecule's resonances, which aren't calculated either. A negative threshold means that the step gives out energy. To break a bond into neutrals or an ion pair, an electron usually has to excite the molecule first, which can take several eV more than the energy given. Only the breaks that are listed were calculated, and another, such as one within a ligand or the loss of H2 or HX, may need less.", "breaks": [{"parts": [{"species": "ReOCl3", "name": "trichlorooxorhenium", "spins": {"ReOCl3": "triplet", "ReOCl3⁺": "doublet", "ReOCl3⁻": "doublet"}, "in_ωB97M-V_eV": {"adiabatic ionisation energy": 9.02, "adiabatic electron affinity": 2.8}}, {"species": "O", "name": "oxygen atom", "spins": {"O": "triplet", "O⁺": "quartet", "O⁻": "doublet"}, "in_ωB97M-V_eV": {"adiabatic ionisation energy": 13.79, "adiabatic electron affinity": 1.47}}], "thresholds": [{"bond dissociation energy at 0 K": "ReO2Cl3 → ReOCl3 + O", "eV": {"ωB97M-V": 4.2, "PBE0-D3(BJ)": 4.38, "r²SCAN-D4": 4.93, "B2GP-PLYP-D3(BJ)": 4.91, "CCSD(T)": 4.67}, "agreement": "They agree on its sign, and span 0.73 eV (17% of ωB97M-V's).", "of_which_eV": {"zero-point": -0.11, "spin–orbit": -0.03}}, {"dissociative ionisation": "e⁻ + ReO2Cl3 → ReOCl3⁺ + O + 2 e⁻", "eV": {"ωB97M-V": 13.22, "PBE0-D3(BJ)": 13.2, "r²SCAN-D4": 13.53, "B2GP-PLYP-D3(BJ)": 13.56, "CCSD(T)": 13.51}, "agreement": "They agree on its sign, and span 0.36 eV (3% of ωB97M-V's).", "of_which_eV": {"zero-point": -0.1, "spin–orbit": -0.02}, "dissociation_energy_of_ReO2Cl3⁺_into_these_in_ωB97M-V_eV": 2.79}, {"dissociative ionisation": "e⁻ + ReO2Cl3 → ReOCl3 + O⁺ + 2 e⁻", "eV": {"ωB97M-V": 17.99, "PBE0-D3(BJ)": 18.21, "r²SCAN-D4": 18.62, "B2GP-PLYP-D3(BJ)": 18.56, "CCSD(T)": 18.17}, "agreement": "They agree on its sign, and span 0.63 eV (4% of ωB97M-V's).", "of_which_eV": {"zero-point": -0.11, "spin–orbit": -0.03}, "dissociation_energy_of_ReO2Cl3⁺_into_these_in_ωB97M-V_eV": 7.55}, {"dissociative attachment": "e⁻ + ReO2Cl3 → ReOCl3⁻ + O", "eV": {"ωB97M-V": 1.4, "PBE0-D3(BJ)": 1.85, "r²SCAN-D4": 2.57, "B2GP-PLYP-D3(BJ)": 2.36, "CCSD(T)": 1.97}, "agreement": "They agree on its sign, and span 1.17 eV (84% of ωB97M-V's).", "of_which_eV": {"zero-point": -0.14, "spin–orbit": -0.13}, "dissociation_energy_of_ReO2Cl3⁻_into_these_in_ωB97M-V_eV": 5.43}, {"dissociative attachment": "e⁻ + ReO2Cl3 → ReOCl3 + O⁻", "eV": {"ωB97M-V": 2.73, "PBE0-D3(BJ)": 3.02, "r²SCAN-D4": 3.44, "B2GP-PLYP-D3(BJ)": 3.53, "CCSD(T)": 3.27}, "agreement": "They agree on its sign, and span 0.80 eV (29% of ωB97M-V's).", "of_which_eV": {"zero-point": -0.11, "spin–orbit": -0.03}, "dissociation_energy_of_ReO2Cl3⁻_into_these_in_ωB97M-V_eV": 6.75}, {"ion pair": "e⁻ + ReO2Cl3 → ReOCl3⁺ + O⁻ + e⁻", "eV": {"ωB97M-V": 11.75, "PBE0-D3(BJ)": 11.84, "r²SCAN-D4": 12.05, "B2GP-PLYP-D3(BJ)": 12.18, "CCSD(T)": 12.12}, "agreement": "They agree on its sign, and span 0.43 eV (4% of ωB97M-V's).", "of_which_eV": {"zero-point": -0.1, "spin–orbit": -0.02}}]}, {"parts": [{"species": "ReO2Cl2", "name": "dichlorodioxorhenium", "spins": {"ReO2Cl2": "doublet", "ReO2Cl2⁺": "singlet", "ReO2Cl2⁻": "singlet"}, "in_ωB97M-V_eV": {"adiabatic ionisation energy": 9.03, "adiabatic electron affinity": 3.03}}, {"species": "Cl", "name": "chlorine atom", "spins": {"Cl": "doublet", "Cl⁺": "triplet", "Cl⁻": "singlet"}, "in_ωB97M-V_eV": {"adiabatic ionisation energy": 12.99, "adiabatic electron affinity": 3.59}}], "thresholds": [{"bond dissociation energy at 0 K": "ReO2Cl3 → ReO2Cl2 + Cl", "eV": {"ωB97M-V": 1.79, "PBE0-D3(BJ)": 1.97, "r²SCAN-D4": 2.2, "B2GP-PLYP-D3(BJ)": 2.16, "CCSD(T)": 1.98}, "agreement": "They agree on its sign, and span 0.41 eV (23% of ωB97M-V's).", "of_which_eV": {"zero-point": -0.05, "spin–orbit": -0.06}}, {"dissociative ionisation": "e⁻ + ReO2Cl3 → ReO2Cl2⁺ + Cl + 2 e⁻", "eV": {"ωB97M-V": 10.82, "PBE0-D3(BJ)": 10.81, "r²SCAN-D4": 10.82, "B2GP-PLYP-D3(BJ)": 10.73, "CCSD(T)": 10.78}, "agreement": "They agree on its sign, and span 0.09 eV (1% of ωB97M-V's).", "of_which_eV": {"zero-point": -0.03, "spin–orbit": -0.05}, "dissociation_energy_of_ReO2Cl3⁺_into_these_in_ωB97M-V_eV": 0.38}, {"dissociative ionisation": "e⁻ + ReO2Cl3 → ReO2Cl2 + Cl⁺ + 2 e⁻", "eV": {"ωB97M-V": 14.78, "PBE0-D3(BJ)": 14.94, "r²SCAN-D4": 15.23, "B2GP-PLYP-D3(BJ)": 15.05, "CCSD(T)": 14.88}, "agreement": "They agree on its sign, and span 0.45 eV (3% of ωB97M-V's).", "of_which_eV": {"zero-point": -0.05, "spin–orbit": -0.03}, "dissociation_energy_of_ReO2Cl3⁺_into_these_in_ωB97M-V_eV": 4.34}, {"dissociative attachment": "e⁻ + ReO2Cl3 → ReO2Cl2⁻ + Cl", "eV": {"ωB97M-V": -1.24, "PBE0-D3(BJ)": -0.79, "r²SCAN-D4": -0.36, "B2GP-PLYP-D3(BJ)": -0.59, "CCSD(T)": -0.93}, "agreement": "They agree on its sign, and span 0.88 eV (71% of ωB97M-V's).", "of_which_eV": {"zero-point": -0.07, "spin–orbit": -0.13}, "dissociation_energy_of_ReO2Cl3⁻_into_these_in_ωB97M-V_eV": 2.79}, {"dissociative attachment": "e⁻ + ReO2Cl3 → ReO2Cl2 + Cl⁻", "eV": {"ωB97M-V": -1.79, "PBE0-D3(BJ)": -1.55, "r²SCAN-D4": -1.37, "B2GP-PLYP-D3(BJ)": -1.35, "CCSD(T)": -1.54}, "agreement": "They agree on its sign, and span 0.44 eV (25% of ωB97M-V's).", "of_which_eV": {"zero-point": -0.05, "spin–orbit": -0.02}, "dissociation_energy_of_ReO2Cl3⁻_into_these_in_ωB97M-V_eV": 2.23}, {"ion pair": "e⁻ + ReO2Cl3 → ReO2Cl2⁺ + Cl⁻ + e⁻", "eV": {"ωB97M-V": 7.24, "PBE0-D3(BJ)": 7.29, "r²SCAN-D4": 7.25, "B2GP-PLYP-D3(BJ)": 7.22, "CCSD(T)": 7.25}, "agreement": "They agree on its sign, and span 0.07 eV (1% of ωB97M-V's).", "of_which_eV": {"zero-point": -0.03, "spin–orbit": -0.01}}]}], "notes": ["In ωB97M-V the lowest dissociative ionisation here is e⁻ + ReO2Cl3 → ReO2Cl2⁺ + Cl + 2 e⁻, at 10.82 eV. It's the lowest in the other methods too.", "In ωB97M-V the lowest dissociative attachment here is e⁻ + ReO2Cl3 → ReO2Cl2 + Cl⁻, at -1.79 eV. It's the lowest in the other methods too."]}, "structures": [{"species": "ReO2Cl3", "spin": "singlet", "starts_relaxed": {"by the learned potential": 16, "by DFT": 5}, "in_ωB97X-D3(BJ)": {"parts": [{"part": "Re", "count": 1, "Hirshfeld_charge_e": 0.76}, {"part": "O", "count": 2, "distances_Å": {"Re–O": 1.667}, "Hirshfeld_charge_e": -0.19}, {"part": "Cl", "count": 2, "distances_Å": {"Re–Cl": 2.287}, "Hirshfeld_charge_e": -0.12}, {"part": "Cl", "count": 1, "distances_Å": {"Re–Cl": 2.305}, "Hirshfeld_charge_e": -0.15}], "angles_degrees": {"Cl–Re–Cl": [82, 163], "Cl–Re–O": [95, 125], "O–Re–O": [110]}, "zero_point_energy_eV": 0.303, "harmonic_wavenumbers_cm⁻¹": "46 159 207 228 281 287 324 355 396 428 1063 1111", "atoms_Å": "Re 0.000 0.000 0.000; O -0.927 -0.995 -0.964; O 1.611 -0.411 -0.127; Cl 0.109 1.696 -1.531; Cl -0.824 1.700 1.320; Cl -0.357 -1.205 1.911"}}, {"species": "ReO2Cl3⁺", "spin": "doublet", "⟨S²⟩_in_ωB97M-V": 0.76, "starts_relaxed": {"by the learned potential": 22, "by DFT": 10}, "in_ωB97X-D3(BJ)": {"parts": [{"part": "Re", "count": 1, "Hirshfeld_charge_e": 0.84, "Hirshfeld_spin": 0.01}, {"part": "O", "count": 2, "distances_Å": {"Re–O": 1.655}, "Hirshfeld_charge_e": -0.11, "Hirshfeld_spin": 0.0}, {"part": "Cl", "count": 1, "distances_Å": {"Re–Cl": 2.201}, "Hirshfeld_charge_e": 0.07, "Hirshfeld_spin": 0.0}, {"part": "Cl", "count": 1, "distances_Å": {"Re–Cl": 2.382}, "Hirshfeld_charge_e": 0.15, "Hirshfeld_spin": 0.52}, {"part": "Cl", "count": 1, "distances_Å": {"Re–Cl": 2.35}, "Hirshfeld_charge_e": 0.16, "Hirshfeld_spin": 0.47}], "angles_degrees": {"Cl–Re–Cl": [64, 85, 148], "Cl–Re–O": [96, 102, 103, 124, 125], "O–Re–O": [108]}, "zero_point_energy_eV": 0.306, "harmonic_wavenumbers_cm⁻¹": "42 143 187 252 263 269 298 366 417 455 1094 1144", "atoms_Å": "Re 0.000 0.000 0.000; O -0.961 -1.061 -0.831; O 1.560 -0.548 -0.080; Cl 0.048 1.748 -1.336; Cl -0.815 1.544 1.620; Cl -0.454 -0.867 2.136"}}, {"species": "ReO2Cl3⁻", "spin": "doublet", "⟨S²⟩_in_ωB97M-V": 0.75, "starts_relaxed": {"by the learned potential": 22, "by DFT": 9}, "in_ωB97X-D3(BJ)": {"parts": [{"part": "Re", "count": 1, "Hirshfeld_charge_e": 0.57, "Hirshfeld_spin": 0.64}, {"part": "O", "count": 2, "distances_Å": {"Re–O": 1.695}, "Hirshfeld_charge_e": -0.33, "Hirshfeld_spin": 0.11}, {"part": "Cl", "count": 2, "distances_Å": {"Re–Cl": 2.379}, "Hirshfeld_charge_e": -0.33, "Hirshfeld_spin": 0.05}, {"part": "Cl", "count": 1, "distances_Å": {"Re–Cl": 2.318}, "Hirshfeld_charge_e": -0.26, "Hirshfeld_spin": 0.05}], "angles_degrees": {"Cl–Re–Cl": [87, 174], "Cl–Re–O": [92, 119, 120], "O–Re–O": [121]}, "zero_point_energy_eV": 0.277, "harmonic_wavenumbers_cm⁻¹": "98 139 170 172 280 283 285 320 325 395 936 1057", "atoms_Å": "Re 0.000 0.000 0.000; O -1.036 -0.984 -0.912; O 1.680 -0.215 -0.063; Cl 0.075 1.631 -1.730; Cl -0.888 1.661 1.351; Cl -0.181 -1.443 1.883"}}], "notes_on_the_results": {"doubts": ["ωB97M-V is 0.57 eV from CCSD(T) for e⁻ + ReO2Cl3 → ReOCl3⁻ + O (and over 0.35 eV for 3 more thresholds), so the main value is unsure.", "CCSD(T) is unsure, since its triples move it by 0.93 eV for e⁻ + ReO2Cl3 → ReOCl3⁻ + O (and over 0.6 eV for 3 more thresholds).", "In the reference determinant of B2GP-PLYP-D3(BJ), ReO2Cl3⁺ at the neutral's structure is a mixture of spins (⟨S²⟩ is 1.05, against 0.75 for a pure doublet), which makes B2GP-PLYP-D3(BJ) less sure."]}, "run_times": ["search over shapes, conformers and spins, with the learned potential OrbMol-v2, 3 runs (5 to 6 atoms): 20 to 25 s each on 4 vCPUs (AMD EPYC).", "ωB97X-D3(BJ) relaxations of a neutral species, with its vibrations, and its single points in four functionals and with spin–orbit coupling, and its ions at that structure, its Hartree–Fock orbitals and its dipole in small fields, in PySCF, 3 runs (5 to 6 atoms): 722 to 1,184 s each on 8 vCPUs (AMD EPYC, Intel Xeon).", "CCSD(T) in a quadruple-zeta basis, in PySCF, 6 runs (6 atoms): 485 to 4,840 s each on 32 vCPUs (AMD EPYC, Intel Xeon).", "search over the ions' shapes, conformers and spins, with the learned potential OrbMol-v2, 3 runs (5 to 6 atoms): 32 to 40 s each on 4 vCPUs (AMD EPYC).", "ωB97X-D3(BJ) relaxations of a cation, with its vibrations, and its single points in four functionals and with spin–orbit coupling, in PySCF, 3 runs (5 to 6 atoms): 340 to 1,279 s each on 8 vCPUs (AMD EPYC).", "ωB97X-D3(BJ) relaxations of an anion, with its vibrations, and its single points in four functionals and with spin–orbit coupling, in PySCF, 3 runs (5 to 6 atoms): 1,089 to 1,456 s each on 8 vCPUs (AMD EPYC).", "CCSD(T) in a quadruple-zeta basis, in PySCF, 12 runs (5 atoms): 164 to 2,646 s each on 16 vCPUs (AMD EPYC, Intel Xeon).", "ωB97X-D3(BJ) relaxations of a neutral species, with its vibrations, and its single points in four functionals and with spin–orbit coupling, and its ions at that structure, its Hartree–Fock orbitals and its dipole in small fields, in PySCF, 2 runs (1 atoms): 20 to 36 s each on 4 vCPUs (AMD EPYC).", "CCSD(T) in a quadruple-zeta basis, in PySCF, 6 runs (1 atoms): 5 to 10 s each on 4 vCPUs (AMD EPYC).", "ωB97X-D3(BJ) relaxations of a cation, with its vibrations, and its single points in four functionals and with spin–orbit coupling, in PySCF, 2 runs (1 atoms): 7 to 14 s each on 4 vCPUs (AMD EPYC).", "ωB97X-D3(BJ) relaxations of an anion, with its vibrations, and its single points in four functionals and with spin–orbit coupling, in PySCF, 2 runs (1 atoms): 10 to 13 s each on 4 vCPUs (AMD EPYC)."]}